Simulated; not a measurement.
{"formula": "BaBPO5", "space_group": "P3_221", "property": "infrared spectrum", "method": {"name": "r²SCAN, from the harmonic vibrations at Γ and the Born charges", "program": "dft", "known_error": "In our tests of r²SCAN on 200 measured infrared and Raman lines of 41 crystals, half of the frequencies were within 1.6% and nine in ten within 7%, soft ones worst, but no intensity was compared with a measurement."}, "notes": ["By symmetry, the optical modes are 10A1, seen in Raman spectra alone; 13A2, seen in infrared spectra alone; and 23E, seen in both Raman and infrared spectra.", "Only a few kinds of bond are examined in naming a mode's motion, so it may also stretch others.", "The lines are at their harmonic, transverse frequencies. Stability away from Γ wasn't calculated. Intensities are areas, averaged over directions and for a mole of the formula as it's written. A relative one has the largest as 100, and is null where symmetry forbids the line. Brackets give the direction of the field that is absorbed. Only the main shares of the kinetic energy are given.", "The remaining notes are on the crystal's structure and ground state.", "The gap in r²SCAN is typically 20 to 30% too narrow, by our tests."], "values": {"infrared_active_lines": 36, "strongest_line_cm-1": 933, "its_intensity_km_per_mol": 1779, "total_intensity_km_per_mol": 6313, "highest_polar_longitudinal_frequency_cm-1": 1249, "lines": [{"frequency_cm-1": 85, "symmetry": "E (⊥ c)", "relative_intensity": 0, "raman_active": true, "kinetic_energy": "Ba 66%, O 30%"}, {"frequency_cm-1": 88, "symmetry": "A1", "relative_intensity": null, "raman_active": true, "kinetic_energy": "Ba 99%"}, {"frequency_cm-1": 91, "symmetry": "A2 (∥ c)", "relative_intensity": 0, "raman_active": false, "kinetic_energy": "O 71%, Ba 24%"}, {"frequency_cm-1": 95, "symmetry": "E (⊥ c)", "relative_intensity": 0, "raman_active": true, "kinetic_energy": "Ba 92%"}, {"frequency_cm-1": 100, "symmetry": "A2 (∥ c)", "relative_intensity": 0, "raman_active": false, "kinetic_energy": "Ba 55%, O 28%, P 17%"}, {"frequency_cm-1": 116, "symmetry": "E (⊥ c)", "relative_intensity": 1, "raman_active": true, "kinetic_energy": "O 63%, Ba 31%"}, {"frequency_cm-1": 126, "symmetry": "A2 (∥ c)", "relative_intensity": 0, "raman_active": false, "kinetic_energy": "O 86%"}, {"frequency_cm-1": 129, "symmetry": "E (⊥ c)", "relative_intensity": 11, "raman_active": true, "kinetic_energy": "O 46%, Ba 41%"}, {"frequency_cm-1": 147, "symmetry": "A2 (∥ c)", "relative_intensity": 7, "raman_active": false, "kinetic_energy": "Ba 45%, O 40%"}, {"frequency_cm-1": 156, "symmetry": "A2 (∥ c)", "relative_intensity": 0, "raman_active": false, "kinetic_energy": "O 67%, Ba 20%"}, {"frequency_cm-1": 175, "symmetry": "E (⊥ c)", "relative_intensity": 1, "raman_active": true, "kinetic_energy": "O 76%"}, {"frequency_cm-1": 220, "symmetry": "A1", "relative_intensity": null, "raman_active": true, "kinetic_energy": "O 97%"}, {"frequency_cm-1": 228, "symmetry": "E (⊥ c)", "relative_intensity": 0, "raman_active": true, "kinetic_energy": "O 73%, P 21%"}, {"frequency_cm-1": 260, "symmetry": "E (⊥ c)", "relative_intensity": 0, "raman_active": true, "kinetic_energy": "O 77%, P 22%"}, {"frequency_cm-1": 268, "symmetry": "A1", "relative_intensity": null, "raman_active": true, "kinetic_energy": "O 79%, P 19%"}, {"frequency_cm-1": 282, "symmetry": "E (⊥ c)", "relative_intensity": 0, "raman_active": true, "kinetic_energy": "O 92%"}, {"frequency_cm-1": 346, "symmetry": "A2 (∥ c)", "relative_intensity": 3, "raman_active": false, "kinetic_energy": "O 87%"}, {"frequency_cm-1": 356, "symmetry": "A1", "relative_intensity": null, "raman_active": true, "kinetic_energy": "O 89%"}, {"frequency_cm-1": 367, "symmetry": "E (⊥ c)", "relative_intensity": 0, "raman_active": true, "kinetic_energy": "O 89%"}, {"frequency_cm-1": 394, "symmetry": "E (⊥ c)", "relative_intensity": 2, "raman_active": true, "kinetic_energy": "O 92%"}, {"frequency_cm-1": 416, "symmetry": "A1", "relative_intensity": null, "raman_active": true, "kinetic_energy": "O 96%"}, {"frequency_cm-1": 462, "symmetry": "E (⊥ c)", "relative_intensity": 1, "raman_active": true, "kinetic_energy": "O 93%"}, {"frequency_cm-1": 512, "symmetry": "A2 (∥ c)", "relative_intensity": 2, "raman_active": false, "kinetic_energy": "O 66%, P 24%"}, {"frequency_cm-1": 512, "symmetry": "E (⊥ c)", "relative_intensity": 11, "raman_active": true, "kinetic_energy": "O 74%, P 23%"}, {"frequency_cm-1": 526, "symmetry": "A1", "relative_intensity": null, "raman_active": true, "kinetic_energy": "O 61%, P 38%"}, {"frequency_cm-1": 539, "symmetry": "E (⊥ c)", "relative_intensity": 0, "raman_active": true, "kinetic_energy": "O 69%, P 19%"}, {"frequency_cm-1": 543, "symmetry": "A2 (∥ c)", "relative_intensity": 14, "raman_active": false, "kinetic_energy": "O 65%, B 30%"}, {"frequency_cm-1": 567, "symmetry": "E (⊥ c)", "relative_intensity": 0, "raman_active": true, "kinetic_energy": "O 59%, P 27%"}, {"frequency_cm-1": 610, "symmetry": "A2 (∥ c)", "relative_intensity": 0, "raman_active": false, "kinetic_energy": "O 69%, B 16%"}, {"frequency_cm-1": 649, "symmetry": "E (⊥ c)", "relative_intensity": 7, "raman_active": true, "kinetic_energy": "O 89%"}, {"frequency_cm-1": 670, "symmetry": "A1", "relative_intensity": null, "raman_active": true, "kinetic_energy": "O 99%"}, {"frequency_cm-1": 748, "symmetry": "E (⊥ c)", "relative_intensity": 11, "raman_active": true, "kinetic_energy": "O 60%, B 32%"}, {"frequency_cm-1": 809, "symmetry": "A2 (∥ c)", "relative_intensity": 10, "raman_active": false, "kinetic_energy": "O 56%, B 43%", "motion": "stretches B–O"}, {"frequency_cm-1": 858, "symmetry": "E (⊥ c)", "relative_intensity": 17, "raman_active": true, "kinetic_energy": "B 61%, O 39%", "motion": "stretches B–O"}, {"frequency_cm-1": 874, "symmetry": "A2 (∥ c)", "relative_intensity": 28, "raman_active": false, "kinetic_energy": "P 40%, O 31%, B 30%", "motion": "stretches P–O"}, {"frequency_cm-1": 889, "symmetry": "E (⊥ c)", "relative_intensity": 15, "raman_active": true, "kinetic_energy": "O 76%, P 21%", "motion": "stretches P–O"}, {"frequency_cm-1": 933, "symmetry": "E (⊥ c)", "relative_intensity": 100, "raman_active": true, "kinetic_energy": "O 60%, B 29%", "motion": "stretches B–O"}, {"frequency_cm-1": 938, "symmetry": "A1", "relative_intensity": null, "raman_active": true, "kinetic_energy": "B 53%, O 46%"}, {"frequency_cm-1": 976, "symmetry": "A2 (∥ c)", "relative_intensity": 42, "raman_active": false, "kinetic_energy": "B 50%, O 48%", "motion": "stretches B–O"}, {"frequency_cm-1": 1018, "symmetry": "E (⊥ c)", "relative_intensity": 16, "raman_active": true, "kinetic_energy": "O 45%, B 44%"}, {"frequency_cm-1": 1034, "symmetry": "A1", "relative_intensity": null, "raman_active": true, "kinetic_energy": "O 66%, B 32%", "motion": "stretches B–O"}, {"frequency_cm-1": 1093, "symmetry": "E (⊥ c)", "relative_intensity": 5, "raman_active": true, "kinetic_energy": "O 58%, B 23%, P 19%", "motion": "stretches P–O"}, {"frequency_cm-1": 1100, "symmetry": "A1", "relative_intensity": null, "raman_active": true, "kinetic_energy": "O 65%, P 34%", "motion": "stretches P–O"}, {"frequency_cm-1": 1159, "symmetry": "E (⊥ c)", "relative_intensity": 5, "raman_active": true, "kinetic_energy": "O 52%, B 33%, P 15%", "motion": "stretches B–O and P–O"}, {"frequency_cm-1": 1191, "symmetry": "A2 (∥ c)", "relative_intensity": 27, "raman_active": false, "kinetic_energy": "O 55%, P 45%", "motion": "stretches P–O"}, {"frequency_cm-1": 1193, "symmetry": "E (⊥ c)", "relative_intensity": 14, "raman_active": true, "kinetic_energy": "O 53%, P 39%", "motion": "stretches P–O"}]}, "structure": {"cell": {"a": 7.136, "c": 6.996}, "sites": [["Ba", "3a", 0.3939, 0, "2/3"], ["B", "3a", 0.9069, 0, "2/3"], ["P", "3b", 0.3891, 0, "1/6"], ["O", "3b", 0.9596, 0, "1/6"], ["O", "6c", 0.1391, 0.3216, 0.9633], ["O", "6c", 0.1433, 0.5702, 0.7006]], "relaxed_in": "r²SCAN", "starting_structure": "a measured one from the Crystallography Open Database"}, "ground_state": {"method": "r²SCAN", "program": "dft", "energy_above_hull_meV_per_atom": 0, "magnetic_order": "none"}, "notes_on_the_results": {"notes": ["The Born charges, as means over directions and each element's atoms, are 2.75 for Ba, 2.56 for B, 3.47 for P and −1.76 for O. A line's dipole needn't follow from the mean Born charges, since their principal values run from −2.78 to −1.06 for O."]}, "run_times": {"this_property": ["r²SCAN DFPT Γ-point phonons, permittivity and Born charges with their ground state (24 atoms, 48 k-points, further k-points of its own for the field's response): 55 s on 16 vCPUs (AMD EPYC)."]}}